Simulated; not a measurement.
{"formula": "Sc2Mg2CuAgAu2", "space_group": "P-4m2", "property": "plasma frequency and Fermi velocity", "method": {"name": "r²SCAN", "program": "The DFT code and BoltzTraP2 26.3.1", "known_error": "In our tests on 28 metals, its plasma frequencies missed the measured ones by 13% in the median and were mostly too high, most of all in the magnets Fe and FeSn, at 1.7 and 2.6 times the measured."}, "notes": ["BoltzTraP2 interpolated the bands from 356 irreducible k-points. The sums over the Fermi surface are at 300 K, without spin–orbit coupling. The plasma frequency is Drude's, unscreened. All electrons are taken to have one mean free path λ, which isn't calculated. Correlations that make electrons heavier are left out."], "structure": {"cell": {"a": 4.65, "c": 6.613}, "sites": [["Sc", "2g", 0, 0.5, 0.2407], ["Mg", "2g", 0, 0.5, 0.7545], ["Cu", "1a", 0, 0, 0], ["Ag", "1c", 0.5, 0.5, 0.5], ["Au", "1b", 0.5, 0.5, 0], ["Au", "1d", 0, 0, 0.5]], "relaxed_in": "r²SCAN", "starting_structure": "a calculated one from the Open Quantum Materials Database"}, "values": {"plasma_frequency_eV": 5.54, "rms_fermi_velocity_1e5_m_per_s": 6.32, "resistivity_times_mean_free_path_1e-16_ohm_m2": 10.6, "lowest_plasma_frequency_eV": 5.47, "highest_plasma_frequency_eV": 5.57, "resistivity_times_mean_free_path_along_best_axis_1e-16_ohm_m2": 10.4, "resistivity_times_mean_free_path_along_worst_axis_1e-16_ohm_m2": 10.8}, "ground_state": {"method": "r²SCAN", "program": "dft", "energy_above_hull_meV_per_atom": 16, "magnetic_order": "none"}, "notes_on_the_results": {"notes": ["The plasma frequency is 5.57 eV in the ab plane and 5.47 along c, with a root mean square of 5.54. On their own k-mesh, these sums have 0.52 states per eV and atom at the Fermi level.", "The resistivity times λ is 10.4 × 10⁻¹⁶ Ω m² in the ab plane and 10.8 along c, with a harmonic mean of 10.6."]}, "run_times": {"this_property": ["r²SCAN single point with band energies, 2 runs (8 atoms, 294 k-points): 19 s (bands at 60 k-points) and 28 s (bands at 144 k-points) on 4 vCPUs (AMD EPYC).", "r²SCAN single point with band energies, 3 runs (8 atoms, 294 k-points): from 13 s (bands at 356 k-points) to 18 s (bands at 320 k-points) on 16 vCPUs (AMD EPYC), summing to 49 s.", "BoltzTraP2, band interpolation and Boltzmann transport, 3 runs (8 atoms, 6 bands): from 8 s (60 irreducible k-points) to 11 s (356 irreducible k-points) on 4 vCPUs (Intel Xeon), summing to 28 s.", "Together these used 18 vCPU-minutes."]}}